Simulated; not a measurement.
{"formula": "GaAsO4", "space_group": "P3_121", "property": "point defect", "of": {"defect": "Mo on As's site"}, "method": {"name": "r²SCAN supercell at one k-point, searched from several starting structures in PBEsol, corrected for its size, and set against HSE06's band edges", "program": "VASP 6.6.1, with our DFT code for the band edges and the permittivity, and pydefect 0.10.1 for the correction", "known_error": "Twenty donors' levels were 0.15 eV from measured ones on average, but the seven deeper than 0.1 eV were 0.4 off and the worst 1.4; formation energies were 0.5 eV off for Schottky and Frenkel pairs, nearly all in halides, and a like calculation of neutral oxygen vacancies was 0.8 eV off."}, "notes": ["Charges from +1 to −1 were calculated, in a supercell of 72 atoms whose images lie 10.0 Å apart. There, at one mean-value k-point, away from Γ, VASP relaxed eight defect structures with PBEsol, and then, with r²SCAN, the best at each charge that the defect held. A relaxation stops, often at its first step in the second functional, once it is predicted to gain under 4 meV more in the first or 8 meV in the second, and that gain is counted. One that runs out of steps may have up to 50 meV left. The size correction (after Kumagai and Oba) uses a static permittivity of 5.9 to 6.0 by axis.", "The remaining notes are on the crystal's structure and ground state.", "The gap in r²SCAN is typically 20 to 30% too narrow, by our tests."], "caution": "Some of these results are doubtful; see the notes after them.", "values": {"host_band_gap_eV": 5.41, "stable_charges": [1, -1], "further_charges_may_be_stable": true, "transition_levels": [{"charges": "+1/-1", "above_valence_band_eV": 4.42, "below_conduction_band_eV": 0.98}], "formation_energy_with_fermi_level_at_valence_band_top_eV": {"+1": -2.84, "0": 1.59, "-1": 6.0}, "formation_energy_with_fermi_level_in_mid_gap_eV": -0.14, "growth_for_these_energies": {"favours_the_defect": "most", "chemical_potentials_from_elements_at_0_K_eV": {"Mo": -3.76, "As": -0.89}, "in_equilibrium_with": ["solid As₂O₃ from the Materials Project", "solid Ga₂O₃ from the Materials Project", "solid Mo₉O₂₆ from the Materials Project"]}, "capture_of_a_carrier": {"charge_before": -1, "captures": "hole", "zero_phonon_line_eV": 4.41, "relaxation_energy_eV": 2.15, "mean_phonon_energy_meV": 37, "huang_rhys_factor": 57.6, "classical_barrier_to_nonradiative_capture_eV": 0.6, "emission_peak_if_radiative_eV": 2.26, "emission_width_at_300_K_eV": 0.85}}, "structure": {"cell": {"a": 4.999, "c": 11.439}, "sites": [["Ga", "3a", 0.451, 0, "1/3"], ["As", "3b", 0.4491, 0, "5/6"], ["O", "6c", 0.0801, 0.6825, 0.2836], ["O", "6c", 0.1014, 0.7044, 0.7949]], "relaxed_in": "r²SCAN", "starting_structure": "a measured one from the Crystallography Open Database"}, "ground_state": {"method": "r²SCAN", "program": "our DFT code", "energy_above_hull_meV_per_atom": 0, "magnetic_order": "none"}, "notes_on_the_results": {"notes": ["Aligned by the mean electrostatic potential, HSE06's valence-band top lies 0.84 eV below r²SCAN's, and its conduction-band bottom 0.45 eV above r²SCAN's, whose gap is 4.11 eV with the supercell's settings. Unless it is said below, a deep level stays put while those edges move, so its depth changes by that edge's shift.", "The level (+1/−1) takes more than one electron at once, but there the charge 0 lies 0.01 eV higher, so near that a negative U isn't shown.", "At a charge of +1, it has 4 O at 1.77 Å, where As had 4 O at 1.68 Å. At a charge of −1, it has 5 O at 1.80 to 1.90 Å, where As had 4 O at 1.68 Å, and lies 0.4 Å off the site, and one O atom has moved 1.3 Å towards the defect's site.", "At a charge of −1 the defect can capture a hole from the valence-band top, which frees 4.41 eV. The atoms then move, by 10.8 amu^½ Å in mass-weighted distance, and give 2.15 eV to phonons, so the emission peaks at 2.26 eV. Of that relaxation, 0.21 eV is the correction for the cell's size, mostly for the ions' polarisation beyond it. The motion and its forces are only those within the cell. By the forces that set off that motion, the phonons' mean energy is 37 meV, and so the Huang–Rhys factor is 58. That makes the band 0.67 eV wide at half its height in the cold, and 0.85 eV at 300 K. The two states' parabolas cross 0.60 eV up, which is the classical barrier to capture without light. Any error in HSE06's gap passes into these energies. This capture is at the level (0/−1), 4.41 eV above the valence-band top and 1.00 eV below the conduction-band bottom. That isn't among the levels above, since the state at a charge of 0 misses being stable by 0.01 eV where it comes nearest. In that state, with one unpaired electron and 82% of the atoms' spin on one Mo, it has 4 O at 1.84 Å, where As had 4 O at 1.68 Å. Stiff modes rule the phonons' mean energy, so the Huang–Rhys factor is a lower bound. The hole is taken from its band's edge, though by this method it first traps itself in this crystal, by 0.88 eV, which would lower the zero-phonon line by as much. In our tests in GaN, this method's emission peaks were 0.15 to 0.9 eV too low.", "Where Mo has a partly filled d or f shell, its levels are less sure, since r²SCAN misplaces such a shell. At a charge of −1 the extra electrons spread widely from each of the search's usual starting structures that settled in PBEsol, whose conduction band lies too low. So three distorted starting structures were relaxed again at a k-point where that band lies 0.89 eV higher. The lowest structure that kept those electrons localised was relaxed in r²SCAN at the usual k-point, and kept them there too.", "O₂ is taken as no richer than at 1000 K and 1 bar, and all else is at 0 K. With the Fermi level less than 2.84 eV above the valence-band top its energy is below zero, so it would form until it had pushed the Fermi level back.", "Only the nearest neighbours are listed, so longer bonds may be left out. HSE06 often makes so wide a gap too narrow, by a few tenths of an eV or, in the widest, by over 2 eV, so levels may lie further from one edge or both than is given, and one just inside the true gap may be missed. The edges' error also passes into the formation energies of charged states, and of those with a shallow or localised carrier."]}, "run_times": {"this_property": ["Our DFT code, r²SCAN single point (18 atoms, 50 k-points): 8 s on 4 vCPUs (AMD EPYC 9R45).", "Our DFT code, HSE06 single point (18 atoms, 36 k-points): 29 s on 16 vCPUs (AMD EPYC).", "Our DFT code, r²SCAN single point with band energies (18 atoms, 72 k-points, bands at 4 k-points): 12 s on 4 vCPUs (Intel Xeon 6975P-C).", "Our DFT code, r²SCAN DFPT Γ-point phonons, permittivity and Born charges with their ground state (18 atoms, 50 k-points, further k-points of its own for the field's response): 1.8 min on 4 vCPUs (Intel Xeon 6975P-C).", "pydefect, finite-size charge corrections, 9 runs: 2 s each on 4 vCPUs, summing to 18 s.", "Its runs, timed or not, include those on the perfect crystal, and any on an element, but not those behind its hull of competing phases."]}}